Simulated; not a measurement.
{"formula": "BaHo2ZnO5", "space_group": "Pnma", "property": "the electronic and static permittivities, Born charges and optical vibrations at Γ", "method": {"name": "the dielectric response, starting from the crystal as relaxed in LDA", "program": "our DFT code", "run_in": "LDA", "as_run": ["Our DFT code calculated the response to a field and the vibrations at Γ by perturbation theory in LDA, for the relaxed crystal."], "by_quantity": ["birefringence: LDA, of the electrons alone, at long wavelengths; in size", "refractive index: LDA, of the electrons alone, at long wavelengths"], "in_general": "Perturbation theory gives the electronic permittivity and, except in most magnets, the Born charges. Where it can't take the ground state's functional, another stands in. Harmonic vibrations give the ions' part. Against measurements, r²SCAN's electronic permittivity was typically 5% off (HSE06's 2%), at worst 31% high or 66% low, and the top frequency 3%. Across 120 crystals, r²SCAN's static permittivity was typically 4% off below 20, and 21% above. Our DFT code gives the electrons' response and force constants. A repeat uses VASP. Our own scripts take slopes where runs give only forces or Berry phases, impose symmetry and sum rules, find the modes, and apply Gonze and Lee's formulas.", "caveats": ["Our PAW files hold the 4f electrons of Ho in the core, as those of a trivalent ion, so its 4f moments and levels are left out unless a method treats that shell by name."]}, "notes": ["Our DFT code calculated the response to a field and the vibrations at Γ by perturbation theory in LDA, for the relaxed crystal."], "structure": {"cell": {"a": 12.071, "b": 5.591, "c": 6.908}, "sites": [["Ba", "4c", 0.1001, 0.25, 0.0774], ["Ho", "4c", 0.2075, 0.25, 0.6213], ["Ho", "4c", 0.4252, 0.25, 0.9016], ["Zn", "4c", 0.349, 0.25, 0.3096], ["O", "4c", 0.3993, 0.25, 0.5764], ["O", "8d", 0.065, 0.502, 0.6666], ["O", "8d", 0.2243, 0.0008, 0.36]], "relaxed_in": "LDA", "starting_structure": "a measured one from the Crystallography Open Database"}, "values": {"electronic_permittivity": 4.62, "static_permittivity": 18.6, "refractive_index": 2.151, "birefringence": 0.023, "lowest_optical_vibration_at_Γ_in_cm⁻¹": 57, "highest_vibration_at_Γ_without_the_longitudinal_shift_in_cm⁻¹": 623, "highest_vibration_at_Γ_with_the_longitudinal_shift_in_cm⁻¹": 623}, "notes_on_the_results": {"notes": ["Electronic permittivity ε∞, with the ions held: 4.68 along a, 4.62 along b and 4.58 along c, with a mean of 4.62. Well below the gap and above the vibrations, the mean gives a refractive index of 2.151, and the birefringence is 0.023.", "Born charges in e, as means over directions, with their range over an element's sites: Ba +2.82, Ho +3.73 to +3.83, Zn +2.04, O −2.52 to −2.44.", "Static permittivity, with the ions free and the cell held: 17.7 along a, 20.4 along b and 17.7 along c, with a mean of 18.6. Of the 14.0 that the ions add to the mean, 1.95 comes from the vibration at 312 cm⁻¹ (kinetic energy 81% O and 11% Zn), 1.88 from that at 228 cm⁻¹ (92% O) and 1.63 from that at 281 cm⁻¹ (78% O and 13% Ho). The lowest vibration that adds 0.1 or more is at 76 cm⁻¹ (72% Ba and 24% Ho), and adds 0.17. The polar vibrations' mean frequency, weighted by what each adds and taken over inverse squares, is 167 cm⁻¹.", "Optical vibrations at Γ, without the longitudinal shift, run from 57 to 623 cm⁻¹, and number 105. The lowest one's kinetic energy is 53% Ho, 21% Ba and 17% O, and the highest one's 99% O. With the field that a long polar wave brings, the polar vibrations reach 622 cm⁻¹ at most, so the highest frequency is still the 623 of one that isn't polar."]}, "run_times": {"this_calculation": ["Our DFT code, LDA DFPT Γ-point phonons, permittivity and Born charges with their ground state (36 atoms, 24 k-points, 192-point k-mesh for the field's response in a reduced basis): 15 min on 16 vCPUs (AMD EPYC)."]}}